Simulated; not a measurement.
{"formula": "Cd4Te3Se", "space_group": "P-43m", "property": "phonon spectrum", "method": {"name": "harmonic phonons by finite displacements in r²SCAN+rVV10", "program": "The DFT code for the forces and phonopy 4.13 for the interpolation, with our own scripts for the force constants and sums", "known_error": "In our tests of r²SCAN on insulators without moments, the highest optical frequency at Γ, without any longitudinal shift, was typically 1.3% from the measured one (91 crystals) and the entropy at 298 K 1.2% (62), with nine in ten within about 6 and 4%, but one soft polar mode was 30% too low."}, "notes": ["The force constants are from frozen waves at 4 distinct wavevectors, on a superlattice that is at least 12 Å across.", "The LO–TO splitting is from Born charges and ε∞ found by perturbation theory with r²SCAN.", "The optical frequencies at Γ are without the shift of the longitudinal modes.", "The sums over the modes are given whether or not the crystal survives to each temperature, and leave out anharmonicity and thermal expansion.", "An instability between the calculated wavevectors could be missed, as could a weak one to a uniform strain.", "The Debye temperature is that of a Debye spectrum with the same mean frequency, and can lie far from the usual one, which rests on the sound waves.", "The dispersion's lines are in the reciprocal axes of the conventional cell, and run from Γ up to the wave that doubles the primitive cell. A point with * is interpolated, which is least sure for the lowest branches, and can make a real mode imaginary. At ζ = 0 the longitudinal modes have their shift for that direction.", "The values leave out spin–orbit coupling.", "The remaining notes are on the crystal's structure and ground state.", "Without spin–orbit coupling, a narrow gap in r²SCAN+rVV10 of a compound of Sb, Te, Hg or Tl can be too wide as well as too narrow.", "With spin–orbit coupling a gap in r²SCAN+rVV10 is usually too narrow, so it needn't be nearer the real one than the gap without."], "values": {"has_imaginary_modes": false, "highest_frequency_cm-1": 182, "optical_frequencies_at_gamma_cm-1": [34, 34, 34, 34, 34, 34, 132, 132, 132, 138, 138, 138, 144, 144, 144, 151, 151, 151, 168, 168, 168], "highest_longitudinal_frequency_at_gamma_cm-1": 182, "frequencies_at_zone_boundary_cm-1": {"R": [27, 27, 27, 27, 27, 29, 29, 29, 106, 113, 113, 113, 145, 145, 145, 147, 147, 150, 150, 150, 150, 167, 167, 167], "X": [31, 31, 35, 35, 44, 44, 51, 51, 75, 80, 121, 122, 131, 131, 145, 145, 151, 151, 152, 155, 162, 171, 171, 180], "M": [31, 32, 34, 34, 47, 48, 50, 50, 93, 97, 97, 99, 144, 146, 146, 146, 146, 148, 151, 151, 159, 173, 173, 173]}, "dispersion_cm-1": {"(ζ, 0, 0)": {"ζ = 0": [0, 0, 0, 34, 34, 34, 34, 34, 34, 132, 132, 132, 138, 138, 138, 144, 144, 151, 151, 151, 158, 168, 168, 182], "ζ = 1/8*": [11, 11, 20, 34, 34, 36, 36, 36, 37, 123, 130, 131, 136, 136, 144, 144, 145, 151, 151, 151, 158, 168, 168, 182], "ζ = 1/4*": [21, 21, 35, 35, 39, 39, 40, 43, 43, 110, 127, 127, 134, 134, 145, 145, 151, 151, 151, 151, 159, 169, 169, 181], "ζ = 3/8*": [28, 28, 35, 35, 42, 42, 48, 49, 60, 95, 123, 124, 131, 131, 145, 145, 151, 151, 151, 154, 161, 170, 170, 181], "ζ = 1/2": [31, 31, 35, 35, 44, 44, 51, 51, 75, 80, 121, 122, 131, 131, 145, 145, 151, 151, 152, 155, 162, 171, 171, 180]}, "(ζ, ζ, 0)": {"ζ = 0": [0, 0, 0, 34, 34, 34, 34, 34, 34, 132, 132, 132, 138, 138, 138, 144, 144, 151, 151, 151, 158, 168, 168, 182], "ζ = 1/8*": [12, 18, 29, 35, 36, 36, 37, 37, 40, 122, 122, 129, 136, 142, 143, 145, 145, 150, 152, 152, 159, 168, 168, 181], "ζ = 1/4*": [21, 34, 37, 38, 39, 43, 43, 47, 56, 108, 108, 122, 136, 144, 145, 146, 149, 149, 152, 152, 160, 170, 171, 179], "ζ = 3/8*": [27, 36, 37, 37, 44, 47, 48, 49, 78, 99, 99, 111, 140, 144, 146, 146, 147, 150, 151, 151, 159, 172, 173, 175], "ζ = 1/2": [31, 32, 34, 34, 47, 48, 50, 50, 93, 97, 97, 99, 144, 146, 146, 146, 146, 148, 151, 151, 159, 173, 173, 173]}, "(ζ, ζ, ζ)": {"ζ = 0": [0, 0, 0, 34, 34, 34, 34, 34, 34, 132, 132, 132, 138, 138, 138, 144, 144, 151, 151, 151, 158, 168, 168, 182], "ζ = 1/8*": [16, 16, 35, 35, 35, 38, 40, 40, 41, 121, 121, 121, 141, 141, 143, 145, 145, 150, 152, 152, 159, 169, 169, 181], "ζ = 1/4*": [25, 25, 36, 36, 36, 45, 46, 46, 74, 108, 109, 109, 143, 143, 145, 145, 146, 148, 153, 153, 158, 170, 170, 177], "ζ = 3/8*": [27, 27, 31, 32, 32, 37, 37, 37, 99, 107, 110, 110, 144, 144, 146, 146, 146, 149, 151, 151, 154, 169, 169, 171], "ζ = 1/2": [27, 27, 27, 27, 27, 29, 29, 29, 106, 113, 113, 113, 145, 145, 145, 147, 147, 150, 150, 150, 150, 167, 167, 167]}}, "density_of_states": {"bin_width_cm-1": 10, "percent_of_modes": [0, 1, 4, 17, 12, 1, 1, 1, 1, 2, 4, 5, 1, 4, 19, 14, 3, 10, 1]}, "mean_frequency_cm-1": 106, "mean_frequency_by_element_cm-1": {"Cd": 96, "Te": 109, "Se": 141}, "debye_temperature_of_the_mean_frequency_K": 204, "widest_gap_cm-1": 0, "zero_point_energy_meV_per_atom": 19.7, "vibrational_free_energy_meV_per_atom": {"50 K": 18, "100 K": 9, "200 K": -22, "298 K": -65, "600 K": -240, "1000 K": -533}, "vibrational_entropy_J_per_K_mol_atoms": {"50 K": 10.2, "100 K": 21.7, "200 K": 37.0, "298 K": 46.6, "600 K": 63.8, "1000 K": 76.4}, "isochoric_heat_capacity_J_per_K_mol_atoms": {"50 K": 12.7, "100 K": 20.0, "200 K": 23.5, "298 K": 24.3, "600 K": 24.8, "1000 K": 24.9}, "isochoric_specific_heat_at_298_K_J_per_g_K": 0.213, "mean_on_site_force_constant_N_per_m": {"Cd": 79, "Te": 108, "Se": 105}, "rms_displacement_along_one_axis_at_298_K_Å": {"Cd": 0.154, "Te": 0.133, "Se": 0.132}, "rms_displacement_along_one_axis_at_0_K_Å": {"Cd": 0.049, "Te": 0.043, "Se": 0.047}}, "structure": {"cell": {"a": 6.414}, "sites": [["Cd", "4e", 0.2409, 0.2409, 0.2409], ["Te", "3c", 0, 0.5, 0.5], ["Se", "1a", 0, 0, 0]], "relaxed_in": "r²SCAN+rVV10", "starting_structure": "an ordered model of a disordered alloy, made by putting other elements into a structure from the Materials Project or the Crystallography Open Database and relaxing it with the learned potential PET-OMat"}, "ground_state": {"method": "r²SCAN+rVV10", "program": "dft", "energy_above_hull_meV_per_atom": 11, "magnetic_order": "none"}, "notes_on_the_results": {"notes": ["The zone's boundary is listed only where a wave doubles the cell. The softest mode there has 53% of its kinetic energy on Cd and 47% on Te.", "The spectrum has no gap wider than 6 cm⁻¹."]}, "run_times": {"this_property": ["r²SCAN+rVV10 single point (8 atoms, 128 k-points): 13 s on 4 vCPUs (AMD EPYC).", "r²SCAN+rVV10 single point, 14 runs: from 13 s (8 atoms, 128 k-points) to 29 s (16 atoms, 4×4×4 k-mesh) on 16 vCPUs (AMD EPYC), summing to 5.1 min.", "r²SCAN DFPT permittivity and Born charges with their ground state (8 atoms, 5×5×5 k-mesh, 7×7×7 k-mesh for the density and further k-points of its own for the field's response): 41 s on 16 vCPUs (AMD EPYC).", "phonopy, phonon spectrum and thermal properties from given force constants (8 atoms): 2 s on 4 vCPUs (AMD EPYC).", "phonopy, phonon density of states from given force constants (8 atoms): 2 s on 4 vCPUs (AMD EPYC).", "phonopy, phonon dispersion from given force constants (8 atoms): 1 s on 4 vCPUs (AMD EPYC).", "Together these used 93 vCPU-minutes."]}}